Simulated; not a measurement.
{"formula": "NiPaF6", "space_group": "Fm-3m", "property": "band gap", "method": {"name": "HSE06, without phonons or spin–orbit coupling", "program": "dft", "known_error": "We have no test on such magnets, and in our tests on four magnetic dioxides of actinides HSE06 missed the measured gap by 0.3 eV on average."}, "notes": ["The least direct gap is taken within one spin.", "Excitations within a partly filled d shell can absorb light far below this gap.", "Spin–orbit coupling, which is left out, splits a partly filled f shell, and may change this gap markedly.", "The remaining notes are on the crystal's structure and ground state.", "Few compounds of Pa have been made, so a missing competing phase is likelier than usual.", "A partly filled 5f shell has several states in r²SCAN, and a calculation can end in one that is up to 0.1 eV per atom above the lowest, with another gap and another ranking of the magnetic orders.", "r²SCAN puts the filled 5f levels of protactinium too high and the empty ones too low, so the real gap may be much wider than r²SCAN's, as it was by 1.5 to 2 eV in our tests of three dioxides.", "r²SCAN+U can choose the wrong magnetic order, or give one to a crystal that really has none."], "caution": "The crystal's structure or ground state is in some doubt; see the notes after the results.", "values": {"band_gap_eV": 3.28, "gap_type": "between opposite spins", "valence_top_at": "W", "conduction_bottom_at": "Γ", "least_direct_gap_eV": 3.8, "least_direct_gap_at": "Γ", "band_gap_with_spin_orbit_eV": null, "sizes_of_the_largest_moments_within_atomic_spheres_μB": {"Ni": 1.77, "Pa": 0.81}}, "structure": {"cell": {"a": 8.392}, "sites": [["Ni", "4a", 0, 0, 0], ["Pa", "4b", 0.5, 0.5, 0.5], ["F", "24e", 0.2381, 0, 0]], "relaxed_in": "r²SCAN+U (U = 2.4 eV on Ni)", "starting_structure": "a calculated one from the Alexandria database"}, "ground_state": {"method": "r²SCAN+U", "program": "dft", "energy_above_hull_meV_per_atom": 85, "band_gap_eV": 1.49, "band_gap_with_spin_orbit_eV": 1.29, "magnetic_order": "ferromagnetic"}, "notes_on_the_results": {"notes": ["The valence top is in the majority spin, and the conduction bottom in the other.", "HSE06 with spin–orbit coupling isn't set up here for magnets. The change that the coupling makes in r²SCAN+U would leave a gap of 3.08 eV, but what it does to this partly filled shell there needn't hold in HSE06.", "The remaining notes are on the crystal's structure and ground state.", "The lowest calculated mixture of competing phases rests on the fitted energy of Ni, with which that metal's compounds are usually off by 0.1 eV for each of its atoms, and seldom by over 0.3. Alloys and other metal-rich compounds of Ni are left out in r²SCAN+U, and one of them might lower the mixture.", "The ground state's moments on protactinium are the spins alone, without the orbital moments that spin–orbit coupling brings. The real moments on protactinium, and their order, may be quite different, or they may vanish."]}, "run_times": {"this_property": ["HSE06 single point with band energies, 2 runs (8 atoms, 4×4×4 k-mesh, bands at 2 k-points, spin-polarised): 42 to 55 s each on 16 vCPUs (Intel Xeon).", "PBEsol+U single point, 2 runs (8 atoms, 16 k-points, spin-polarised): 5 to 10 s each on 4 vCPUs (Intel Xeon).", "PBEsol+U search for the lowest filling of the orbitals (8 atoms, 16 k-points, spin-polarised, light settings): 10 s on 4 vCPUs (Intel Xeon).", "Together these used 28 vCPU-minutes."]}}